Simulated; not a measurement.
{"material": "amorphous Zr₆₇Al₃₃ oxide", "nominal_atomic_percent": {"Al": 11.64, "O": 64.73, "Zr": 23.63}, "how_its_cells_were_made": "The learned potential PET-MAD-S 1.6 cooled 6 melts of about 102 atoms (starting temperature 3600 to 3900 K) at 79 to 87 K/ps, with its pressure corrected to DFT's, to 45% of their starting temperature, and then to 300 K in a few ps. VASP, in r²SCAN+rVV10 without spin, then relaxed each glass's atoms and volume at 0 K. Springs kept the hot anions from pairing. So fast a quench leaves more disorder than a real glass has, and the composition may really crystallise or unmix.", "cell": "Number 3 of 6. One cell's values scatter about the glass's.", "atoms_in_the_cell": {"Al": 12, "O": 66, "Zr": 24}, "structure": {"method": "A learned potential's quench, last relaxed in r²SCAN+rVV10 by our DFT code.", "cubic_cell_side_angstrom": 10.599, "positions_angstrom": {"Al": [[6.24, 9.0, 2.34], [5.46, 3.24, 3.95], [4.28, 1.23, 0.29], [3.89, 0.3, 3.3], [2.74, 2.69, 8.53], [0.35, 4.17, 9.86], [8.21, 5.08, 1.77], [9.25, 1.44, 9.27], [0.29, 7.88, 6.71], [8.85, 0.43, 6.8], [7.66, 4.2, 9.39], [9.31, 9.3, 4.69]], "O": [[4.19, 4.61, 9.36], [7.78, 5.85, 3.29], [2.72, 3.86, 5.89], [10.41, 9.43, 3.26], [6.91, 2.26, 4.35], [4.95, 6.67, 0.27], [9.44, 7.32, 7.63], [3.2, 0.8, 1.64], [9.55, 5.93, 1.04], [1.64, 1.85, 7.37], [1.9, 0.19, 9.48], [5.69, 0.01, 2.95], [3.09, 5.49, 1.19], [6.7, 4.13, 7.93], [4.32, 2.43, 7.71], [7.29, 8.92, 0.93], [2.14, 4.42, 3.44], [7.64, 6.18, 5.83], [4.15, 2.13, 3.76], [1.05, 8.47, 8.3], [5.11, 0.21, 9.71], [7.44, 7.34, 9.28], [10.23, 4.72, 3.27], [9.9, 8.44, 0.11], [0.41, 10.51, 1.0], [8.17, 9.41, 6.16], [3.4, 9.09, 3.3], [0.01, 2.33, 9.9], [7.03, 4.85, 0.34], [8.56, 0.45, 0.04], [5.46, 2.45, 0.89], [0.28, 9.67, 5.96], [8.4, 3.34, 2.04], [4.78, 9.06, 1.12], [8.92, 3.78, 5.35], [0.7, 2.05, 2.75], [0.39, 5.39, 6.08], [3.37, 9.92, 7.16], [5.57, 6.45, 7.48], [3.89, 8.0, 8.96], [3.04, 2.33, 10.22], [8.51, 0.92, 2.52], [5.84, 8.08, 5.57], [7.82, 9.18, 3.52], [8.99, 0.74, 5.02], [5.72, 4.15, 5.49], [7.86, 2.52, 9.77], [9.18, 2.36, 7.46], [9.84, 0.1, 8.22], [0.41, 2.44, 5.2], [9.34, 4.74, 9.13], [10.02, 7.62, 5.02], [2.36, 7.88, 0.53], [1.03, 3.8, 0.87], [1.52, 4.01, 8.51], [5.09, 0.24, 5.53], [5.39, 4.59, 2.82], [3.03, 6.08, 7.5], [5.96, 9.14, 7.94], [2.33, 0.4, 4.35], [0.9, 6.0, 10.03], [1.84, 7.01, 3.22], [7.09, 1.07, 6.93], [1.99, 7.77, 5.84], [5.59, 7.45, 2.92], [4.11, 6.23, 5.2]], "Zr": [[1.16, 9.14, 10.26], [4.11, 7.88, 6.86], [6.84, 0.16, 4.68], [0.28, 3.46, 6.87], [2.2, 2.54, 4.27], [0.99, 5.48, 1.88], [9.52, 2.41, 3.65], [6.05, 6.3, 4.49], [7.33, 7.71, 7.18], [7.38, 3.05, 6.36], [4.95, 4.61, 0.79], [1.37, 1.68, 0.8], [3.73, 7.51, 1.99], [1.44, 10.48, 7.51], [2.21, 5.7, 5.06], [5.7, 8.52, 9.99], [2.96, 6.31, 9.61], [9.4, 6.84, 9.65], [9.1, 9.73, 1.58], [7.44, 1.86, 1.04], [5.07, 0.45, 7.56], [1.58, 9.05, 4.18], [4.6, 4.7, 7.26], [9.3, 5.75, 4.73]]}}, "density": {"method": "The volume that VASP's r²SCAN+rVV10 gave after the learned potential's quench.", "known_error": "It was 4% from the measured density (root mean square) in 45 oxide glasses and dense films.", "g_per_cm3": 4.98}, "thermal_conductivity": {"method": "Calculated by the harmonic theory of Allen and Feldman, in r²SCAN+rVV10 without spin, by our plane-wave PAW DFT code. That relaxed the cell's atoms again at its volume, to 0.003 eV/Å, and found its force constants by perturbation theory, at 500 eV and Γ. They were interpolated to 4×4×4 wavevectors, with the long-ranged forces of the Born charges. A mode's diffusivity sums its couplings to the others by the heat flux, and we gave that sum's delta function a Gaussian's standard deviation of 1.2 meV, which is four spacings of the lower half of the modes. The modes have Bose–Einstein statistics, and the structure is frozen at every temperature. Anharmonicity, the long free paths of sound waves, any electrons' heat and a film's interfaces are left out.", "known_error": "It usually reads low, and it failed its check on films. For about 55 bulk oxide glasses at room temperature, it gave a median 0.8 of the measured value, and 0.65 to 1.1 for eight in ten. About a quarter of those were measured as diffusivities, which we multiplied by our own heat capacities. For 19 oxide and nitride films the median was 0.8 too, but that range was 0.5 to 1.6, and it predicted the changes between one laboratory's films no better than assuming none. In–Zn and In–Ga–Zn oxides read 0.45 to 0.75, and no oxide of Hf or Zr could be checked. Other temperatures are nearly unchecked, and the cold values can be much lower still, as Si₃N₄'s was at 100 K.", "at_300_k_w_per_m_k": 1.1, "along_x_y_and_z_at_300_k_w_per_m_k": [1.12, 1.1, 1.08], "by_temperature_w_per_m_k": {"100 K": 0.487, "150 K": 0.718, "200 K": 0.889, "250 K": 1.01, "300 K": 1.1, "400 K": 1.21, "500 K": 1.28, "600 K": 1.31}}, "dielectric_response": {"method": "Perturbation theory in r²SCAN+rVV10 by our DFT code, on a shifted 2×2×2 mesh, with the ions' part from the harmonic modes at Γ. One soft mode can dominate that part in a cell.", "known_error": "These weren't themselves checked against measurements. In 356 oxide cells both constants were a median 2% above those of a method in VASP, whose static constant erred by about 25% against measured oxides. That one was 1.6 to 1.8 times too high for five of nine films with much La or Zr, and only 0.4 to 0.6 of the four highest measured constants, those of Nb₂O₅, SrTa₂O₆, LaLuO₃ and a bismuth borate.", "electronic_dielectric_constant": 4.26, "static_dielectric_constant": 21.4, "mean_born_charges_e": {"Al": 3.02, "O": -2.38, "Zr": 5.04}}, "run_times": ["r²SCAN+rVV10 relaxation, perturbation theory with a field and Allen–Feldman sums in our DFT code (102 atoms): 492 s on 16 vCPUs (AMD EPYC)."]}